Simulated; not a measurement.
{"formula": "CaLaFeTiO6", "space_group": "Pc", "property": "band gap and magnetic moments under pressure", "method": {"name": "r²SCAN+U (U = 2.5 eV on Fe and 1.4 eV on Ti), from cells of slightly less and more volume with the shape and atoms relaxed, at 0 K", "program": "dft", "known_error": "In our tests of r²SCAN on nine mostly stiff crystals without moments, the gap's dE/d ln V was on average 1.0 eV from the measured one and its dE/dP 7 meV per GPa, though a soft crystal's error per GPa can be many times that, and those tests say nothing of a magnet's slopes."}, "notes": ["The remaining notes are on the crystal's structure and ground state.", "In our tests on oxides, the gap in r²SCAN with a U missed measured ones by 0.5 eV on average, and was about as often too wide as too narrow.", "r²SCAN+U can choose the wrong magnetic order, or give one to a crystal that really has none."], "caution": "Some of these results are doubtful; see the notes after them.", "structure": {"cell": {"a": 5.474, "b": 5.533, "c": 9.497, "beta": 125.18}, "sites": [["Ca", "2a", 0, 0.2071, 0], ["La", "2a", 0.4849, 0.2808, 0.5007], ["Fe", "2a", 0.7397, 0.2508, 0.2497], ["Ti", "2a", 0.2419, 0.2497, 0.7516], ["O", "2a", 0.0672, 0.0318, 0.2889], ["O", "2a", 0.4032, 0.4649, 0.2071], ["O", "2a", 0.4827, 0.0372, 0.7122], ["O", "2a", 0.5682, 0.2658, 0.9963], ["O", "2a", 0.9227, 0.2293, 0.5038], ["O", "2a", 0.9966, 0.456, 0.7921]], "relaxed_in": "r²SCAN+U (U = 2.5 eV on Fe and 1.4 eV on Ti)", "starting_structure": "a calculated one from the Materials Project"}, "values": {"gap_slope_with_pressure_meV_per_GPa": 0.3, "gap_slope_with_log_volume_eV": -0.06, "least_direct_gap_slope_with_log_volume_eV": -0.18, "log_moment_slope_with_log_volume": 0.05, "hydrostatic_bulk_modulus_GPa": 183}, "ground_state": {"method": "r²SCAN+U", "program": "dft", "energy_above_hull_meV_per_atom": 13, "band_gap_eV": 2.54, "magnetic_order": "antiferromagnetic"}, "notes_on_the_results": {"notes": ["With 2% less and more volume (steps of 0.02 in ln V), and the shape and atoms relaxed, in the same magnetic order, the pressure changes by +3.83 and −3.51 GPa, which is a bulk modulus of 183 GPa. Each 1% of volume changes a by 0.29%, b by 0.38% and c by 0.32%, and the angles too.", "The r²SCAN+U gap changes by −2 meV when squeezed and by −5 meV when stretched, so dE/d ln V is −0.06 eV and dE/dP is 0.3 meV per GPa. The two sides differ, so that slope is rough.", "The least direct gap changes by 0 meV when squeezed and by −7 meV when stretched, so its dE/d ln V is −0.18 eV and its dE/dP is 1.0 meV per GPa. The two sides differ, so that slope is rough.", "The integral of the spin density's size, which is 0.50 μB per atom, changes by −0.10% when squeezed and by +0.10% when stretched, so d ln m/d ln V is 0.05.", "A slope of under 1 eV in the volume is within the method's error, so even its sign is unsure."]}, "run_times": {"this_property": ["r²SCAN+U relaxation in a fixed cell, 7 runs (40 atoms, 96 k-points, spin-polarised): from 3.1 min (2 steps) to 5.6 min (5 steps) on 16 vCPUs (AMD EPYC), summing to 32 min.", "r²SCAN+U single point with band energies, 3 runs (40 atoms, 96 k-points, bands at 34 k-points, spin-polarised): 93 s to 2.1 min each on 16 vCPUs (AMD EPYC), summing to 5.7 min.", "Together these used 10 vCPU-hours."]}}